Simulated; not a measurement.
{"film": "amorphous In–Ga–Zn oxide (In:Ga:Zn = 1:4:1)", "defect": "one added H", "method": "Plane-wave PAW DFT in VASP 6.6.1, with the potentials In_d, Ga_d_GW, Zn, O and H, at 450 eV, in a periodic amorphous cell of about 72 metal atoms, made self-consistent at the one k-point (¼, ¼, ¼). Each run begins with a rough one in PBEsol, which in a charged cell gives a BRMIX warning, as it starts from neutral atoms. Every run is a single point at a structure that r²SCAN relaxed in our DFT code, in a cell that a learned potential had quenched. A defect's structure is a minimum from a search about one site. It needn't be the lowest there, nor its charge the stable one. The cell has one defect for about 100 O, and a uniform background cancels any charge. Its O are matched to the perfect film's by the least movement, which also names any vacant site, and a distance from the defect is from the nearest of that site and its H. r²SCAN and LAK are meta-GGAs, and HSE06 is a screened hybrid. A shift is a core electron's binding energy, as XPS sees it, less its element's mean in the perfect cell. An initial-state shift has no hole, and is that of the depth of r²SCAN's 1s level, for the metals too. A shift with the hole comes from the cost in total energy of taking an electron from one atom's O 1s, In 3d, Ga 2p or Zn 2p shell and out of the cell, while the valence electrons relax, without spin, and the atoms and the other core electrons are held. That cost less the 1s level's depth is set against its mean over eight O, or two atoms of that metal, drawn at random from the perfect cell, and the difference is added to the initial-state shift. A defect's cell is aligned with the perfect one on the levels of the half of the atoms that lie furthest from the defect. The atoms described are any hydroxyl's O, the nearest metal to any H on metal and, where electrons are trapped, the nearby metal or pair of metals whose spheres gain most s electrons in r²SCAN. Beside an H, those must also match the metals that hold the electrons in our DFT code. If that leaves no O or no metal, the most changed one is added, which is that within 4 Å whose 1s level the defect moves most, up or down. In, Ga and Zn count as bonded to O within 2.65, 2.35 and 2.5 Å, and to H within 2.45, 2.2 and 2.25, and H to O within 1.3.", "film's_making": "The film is modelled by 8 cubic, periodic and stoichiometric cells of 174 atoms, with no surface and no hydrogen of their own. A learned potential cooled each from a melt, at 10 K/ps from 1,900 to 700 K, at no pressure. r²SCAN relaxed the cells to zero pressure, though a cube keeps a shear stress of about 1 GPa, and aged them: it put a vacancy (neutral, and +2) or a proton at each O, or a hydride beside each metal atom, relaxed, undid that and relaxed again, and kept any form that was over 0.04 eV lower with no O–O or metal–metal bond. A wider search can still find lower ones. A sputtered or ALD film isn't made so, and its structure may differ.", "known_errors": "An initial-state shift can have the wrong sign beside a defect: in our first 450 or so defects, r²SCAN's hole added 0.4 to 1.0 eV at a hydroxyl, and took 0.3 to 1.0 eV from a metal with trapped electrons, 0.2 ± 0.1 from a hydride's metal and 0.1 ± 0.2 from an O beside a vacancy. Beside a charged defect that was alone, with no free carriers, the shifts would be roughly 0.2 eV higher for each positive charge and lower for each negative one, which can be 100% of them, and that isn't added. The few drawn atoms leave the zero of the shifts with a hole unsure by about 0.04 eV, or 8% of a shift of 0.5 eV. In five defects' cells, a cutoff of 600 eV or four k-points moved r²SCAN's shifts by at most 0.01 eV, or 2% of their mean size. Between gases, such shifts were within about 5% of those of PySCF with all electrons, though each metal had only two or three gases. No larger cell was tried, and no second code has repeated a film.", "lab_check": "Against hydroxyls' measured O 1s shifts in eight crystalline hydroxides and oxyhydroxides, r²SCAN's were 14% (0.16 eV) off on average, mostly too small, which passes our bar of 25%. LAK's and HSE06's were 12% off. In amorphous InGaZnO₄, ZnGa₂O₄ and ZnAl₂O₄, seven separations of O 1s from a metal's line, less the same in that metal's own oxide, were 92% (0.23 eV) off in r²SCAN, which misses that bar, though the sources themselves scatter by 0.1 to 0.3 eV. The shifts of metal–metal bonds in GaSe and InSe had the right sign and were 33% too small, but are too few for a test. No shift at a vacancy or a hydride was checked.", "series": "XPS shifts: added H atoms in amorphous In–Ga–Zn oxide (In:Ga:Zn = 1:4:1)", "cell": {"name": "cell 4, site 159", "atoms_with_no_defect": "In12 Ga48 Zn12 O102", "side_Å": 12.87, "film's_density_g/cm³": 5.53}, "charge": "+1", "hydrogen_is": "a hydroxyl", "atoms_within_4_Å_of_the_defect_or_described_below,_by_their_numbers_in_this_cell,_xyz_in_Å": "H 174: 0.00 0.00 0.00; O 134: -0.54 0.46 0.65; O 87: 1.93 -0.90 0.08; Zn 71: 0.60 -2.29 -0.24; Ga 45: 2.01 0.24 -1.40; O 152: 0.79 1.63 -1.70; Ga 37: -0.98 -0.78 2.20; O 105: -1.01 -2.16 0.84; O 73: -2.21 -0.54 -1.34; In 7: -2.16 1.49 -0.47; In 4: 0.29 2.17 1.81; O 148: 0.33 -1.90 -2.17; Zn 60: 2.18 -0.57 2.13; Ga 28: -2.44 -2.01 -0.24; O 151: 0.63 -1.44 2.81; Ga 52: -1.25 -1.14 -2.83; O 103: -0.98 0.93 3.03; O 162: 2.41 1.37 1.94; O 163: -1.36 3.00 0.89; O 141: 3.24 1.65 -0.84; Ga 43: 1.96 2.99 -1.09; O 121: -0.61 0.32 -3.75; O 97: 2.80 -0.85 -2.59; O 88: -1.94 2.66 -2.17; Ga 49: -0.63 2.07 -3.30", "about_this_form": ["A wider search in r²SCAN has since found a lower form at this site and charge."], "atoms": [{"line": "O 1s of atom 134", "is": "a hydroxyl's O", "neighbours_(and_how_many_O_each_metal_has)": "Ga at 2.03 Å (5 O), In at 2.22 Å (6 O), In at 2.23 Å (5 O); H at 0.963 Å", "from_the_defect_Å": 0.96, "in_the_perfect_film": "Ga at 1.91 Å (5 O), In at 2.13 Å (5 O), In at 2.16 Å (6 O)", "moved_from_there_Å": 0.08, "initial-state_shift_in_r²SCAN_eV": 1.17, "of_which_the_change_from_the_perfect_film_eV": 1.76, "shift_with_the_hole_eV": {"r²SCAN": 1.66, "LAK": 1.82, "HSE06": 1.72}}, {"line": "Ga 2p of atom 37", "is": "the most changed metal within 4 Å", "neighbours": "O at 1.84, 1.85, 1.90, 1.94 and 2.03 Å; nearest metal Zn at 2.98 Å", "from_the_defect_Å": 2.53, "in_the_perfect_film": "O at 1.87, 1.88, 1.91, 1.91 and 1.98 Å; nearest metal Zn at 2.93 Å", "moved_from_there_Å": 0.14, "initial-state_shift_in_r²SCAN_eV": -0.28, "of_which_the_change_from_the_perfect_film_eV": 0.41, "shift_with_the_hole_eV": {"r²SCAN": -0.27, "LAK": -0.26, "HSE06": -0.27}}], "other_atoms_within_4_Å": {"columns": "the atom (and its neighbours), its distance from the defect in Å, its initial-state shift in r²SCAN, and the change in that from the perfect film, in eV", "rows": ["O 87 (GaZn3) 2.13 0.32 0.24", "Zn 71 (4 O) 2.38 -0.04 0.28", "Ga 45 (4 O) 2.46 0.21 0.07", "O 152 (Ga3) 2.48 0.16 0.11", "O 105 (Ga2Zn) 2.53 -0.24 0.18", "O 73 (InGa2) 2.64 0.08 0.22", "In 7 (5 O) 2.67 0.06 0.37", "In 4 (6 O) 2.84 0.05 0.35", "O 148 (Ga2Zn) 2.90 -0.21 0.12", "Zn 60 (4 O) 3.10 0.04 0.16", "Ga 28 (4 O) 3.17 -0.32 0.13", "O 151 (Ga2Zn) 3.22 -0.23 0.15", "Ga 52 (4 O) 3.30 -0.48 0.11", "O 103 (InGa2) 3.32 -0.28 0.37", "O 162 (InGa2Zn) 3.38 0.36 0.13", "O 163 (In3) 3.41 -0.43 0.27", "O 141 (InGa3) 3.73 0.59 0.15", "Ga 43 (4 O) 3.74 0.39 0.09", "O 121 (Ga3) 3.81 -0.48 0.06", "O 97 (Ga3) 3.91 -0.30 0.10", "O 88 (InGa2) 3.94 -0.31 0.16", "Ga 49 (5 O) 3.95 -0.19 0.08"]}, "initial-state_shifts_in_r²SCAN_of_the_cell's_101_O_other_than_a_hydroxyl's": {"mean_change_from_the_perfect_film_of_the_13_within_4_Å_eV": 0.17, "greatest_eV": {"here": 0.88, "at_the_same_sites_in_the_perfect_film": 0.89}, "number_over_+0.8_eV": {"here": 4, "at_the_same_sites_in_the_perfect_film": 3}}, "rough_addition_to_the_shifts_beside_the_defect_if_it_were_alone,_with_no_background_or_free_carriers,_as_a_point_charge_in_the_film's_calculated_static_permittivity_eV": 0.22, "mean_seconds_for_one_hole_on_16_vCPUs,_with_the_last_two_starting_from_r²SCAN's_orbitals": {"the start in PBEsol": 288, "r²SCAN": 398, "LAK": 416, "HSE06": 3282}, "run_times": ["r²SCAN ground state, with core levels and field gradients, in VASP, 2 runs (174 to 175 atoms): 668 to 909 s each on 16 vCPUs (AMD EPYC, Intel Xeon).", "single points with a core hole in r²SCAN, then LAK, then HSE06, in VASP, 2 runs (175 atoms): 3,294 to 5,477 s each on 16 vCPUs (AMD EPYC, Intel Xeon).", "LAK ground state, with core levels and field gradients, in VASP (175 atoms): 796 s on 16 vCPUs (AMD EPYC).", "HSE06 ground state, with core levels and field gradients, in VASP (175 atoms): 3,462 s on 16 vCPUs (Intel Xeon)."]}